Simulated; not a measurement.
{"molecule": "NbEtF4", "what": "The cross section and rate for the ionisation of ethyltetrafluoroniobium by electrons, with its polarisability, in the gas", "formula": "C2H5F4Nb", "ligands": {"Et": "ethyl"}, "about": "Each species is calculated as one molecule in vacuum, in its lowest form found. Molecules are chosen to fill series, and some have never been made.", "series": ["The ions of NbF4X, in the gas"], "method": {"structure": "The lowest form found of the neutral, a singlet, from starts that the learned potential OrbMol-v2 proposed. It was relaxed in ωB97X-D3(BJ), in PySCF.", "cross_section": "The binary-encounter-Bethe (BEB) model of Kim and Rudd (Phys. Rev. A 50, 3954), a formula with no fitted constant, on the binding and kinetic energies of Hartree–Fock orbitals from PySCF 2.15.1. Those are in def2-TZVP. The level with the largest share (100%) of the orbital that ωB97X-D3(BJ)'s ion lacks is moved to ωB97M-V's vertical ionisation energy, as is any that lies above that, and the others keep Hartree–Fock's energies, which are often too deep. The rates depend strongly on those levels, so they're rougher than the peak. It's the total over all the ions that a collision gives, but leaves out excitation followed by autoionisation. Orbitals of like energies are listed together. Atoms beyond Ne have that basis uncontracted, and SBKJC core potentials, after Huo and Kim (Chem. Phys. Lett. 319, 576). Ionisation from those cores is left out.", "on_G₀W₀'s_levels": "The same sum, on ωB97X-D3(BJ)'s orbitals in that basis, with their binding energies from PySCF's G₀W₀ (density-fitted, by analytic continuation), and with no level moved. Each estimates a band of the photoelectron spectrum, without spin–orbit coupling, though beyond about 20 eV a real band often breaks up into satellites. Levels that DFT puts deeper than 40 eV only keep DFT's energies, and are marked so. A level's make-up is Löwdin's, in the free atoms' orbitals.", "dipole_and_polarisability": "ωB97M-V without its VV10 term, in PySCF, with all electrons in x2c-TZVPPall and diffuse functions. The polarisability is the electronic part alone, from the dipole in small static fields."}, "checks_against_measurements": ["On 1 measured peak cross section of a transition metal's compound, BEB on Hartree–Fock's levels is off by 0.30 Å² (2.0%), but that is too few to judge. BEB on G₀W₀'s levels is off by 9.7%.", "The rates, and the cross sections away from the peak, aren't checked.", "On 23 measured first photoelectron bands of transition metals' compounds (mostly closed shells), G₀W₀ is off by a mean of 0.25 eV (2.6%) and at most 0.7 eV, which passes the limit of 5% that was set beforehand. Their deeper levels aren't checked.", "On 16 measured polarisabilities (of hydrides, halides, three metallocenes and OsO4), ωB97M-V is off by a mean of 0.31 Å³ (3.6%), which passes the limit of 6% that was set beforehand, as do its trends. It had no case like this one, so this counts as unchecked."], "vertical_ionisation_energy_eV": {"ωB97M-V": 10.75, "PBE0-D3(BJ)": 10.6, "r²SCAN-D4": 10.34, "B2GP-PLYP-D3(BJ)": 10.71, "CCSD(T)": 10.83}, "Hartree–Fock_orbitals_[binding_eV,kinetic_eV,electrons]": [[12.0, 40.5, 2, "moved to the ionisation energy"], [14.5, 30.5, 2], [15.1, 32.6, 2], [16.6, 36.7, 2], [16.9, 54.2, 2], [17.1, 87.9, 4], [17.5, 78.3, 4], [18.0, 65.9, 2], [18.1, 81.7, 4], [19.0, 64.6, 2], [19.3, 76.5, 6], [20.1, 78.6, 2], [23.7, 34.5, 2], [28.7, 35.1, 2], [41.6, 105.7, 4], [42.8, 104.7, 4], [51.2, 48.3, 6], [80.2, 31.3, 2], [306.3, 435.9, 4], [715.6, 1013.4, 8]], "BEB_cross_section_Å²": {"12 eV": 0.121, "15 eV": 0.44, "20 eV": 1.91, "30 eV": 5.74, "50 eV": 9.7, "70 eV": 11.3, "100 eV": 11.9, "200 eV": 10.6, "500 eV": 6.8, "1000 eV": 4.29}, "its_peak": {"eV": 104, "Å²": 11.9}, "BEB_rate_coefficient_for_Maxwellian_electrons_m³_per_s": {"kT = 2 eV": {"value": 8.1e-17, "with_the_methods'_highest_and_lowest_ionisation_energies": [7.8e-17, 9.9e-17]}, "kT = 3 eV": {"value": 8.6e-16, "with_the_methods'_highest_and_lowest_ionisation_energies": [8.4e-16, 9.6e-16]}, "kT = 5 eV": {"value": 7.7e-15, "with_the_methods'_highest_and_lowest_ionisation_energies": [7.6e-15, 8.1e-15]}, "kT = 10 eV": {"value": 5.5e-14, "with_the_methods'_highest_and_lowest_ionisation_energies": [5.5e-14, 5.6e-14]}}, "on_G₀W₀'s_levels": {"G₀W₀_levels_[binding_eV,kinetic_eV,electrons,make-up]": [[10.9, 43.0, 2, "52% C 2p, 20% Nb 4d"], [13.5, 33.9, 2, "48% C 2p, 43% H 1s"], [13.9, 35.9, 2, "71% C 2p, 20% H 1s"], [14.7, 89.3, 4, "97% F 2p"], [14.9, 78.3, 6, "86% F 2p"], [15.4, 77.2, 2, "84% F 2p"], [15.7, 59.7, 4, "57% F 2p, 27% C 2p"], [15.8, 71.1, 2, "74% F 2p"], [16.6, 76.8, 4, "79% F 2p"], [16.8, 51.9, 2, "48% F 2p, 24% C 2p"], [16.9, 64.2, 2, "68% F 2p, 20% Nb 4d"], [17.4, 78.9, 2, "78% F 2p"], [21.0, 35.2, 2, "39% C 2s, 36% H 1s"], [24.8, 35.9, 2, "60% C 2s, 29% H 1s"], [35.6, 109.1, 4, "90% F 2s"], [36.4, 106.2, 4, "86% F 2s"], [45.3, 46.5, 6, "92% Nb 4p", "DFT's"], [70.3, 31.2, 2, "96% Nb 4s", "DFT's"], [280.1, 435.5, 4, "99% C 1s", "DFT's"], [674.0, 1012.9, 8, "100% F 1s", "DFT's"]], "BEB_cross_section_Å²": {"12 eV": 0.1, "15 eV": 0.555, "20 eV": 3.11, "30 eV": 7.63, "50 eV": 12.1, "70 eV": 13.7, "100 eV": 14.2, "200 eV": 12.4, "500 eV": 7.91, "1000 eV": 4.96}, "its_peak": {"eV": 98, "Å²": 14.2}, "BEB_rate_coefficient_for_Maxwellian_electrons_m³_per_s": {"kT = 2 eV": 1e-16, "kT = 3 eV": 1.2e-15, "kT = 5 eV": 1.1e-14, "kT = 10 eV": 7.3e-14}, "agreement": "Its first level, at 10.89 eV, is 1% above ωB97M-V's vertical ionisation energy. Its peak is 20% above that on Hartree–Fock's levels, and its rate at kT = 3 eV is 42% above theirs."}, "in_ωB97M-V": {"dipole_moment_D": 2.14, "mean_polarisability_Å³": 10.1}, "atoms_in_ωB97X-D3(BJ)_Å": "Nb 0.000 0.000 0.000; C -1.268 -0.006 -2.599; C 0.154 -0.280 -2.093; H -1.993 -0.699 -2.162; H -1.320 -0.128 -3.684; H -1.587 1.015 -2.372; H 0.875 0.427 -2.506; H 0.469 -1.304 -2.303; F 1.536 -0.233 0.996; F 0.385 1.801 -0.363; F -1.669 0.459 0.662; F -0.439 -1.824 0.060", "run_times": ["ωB97X-D3(BJ) relaxations of a neutral species, with its vibrations, and its single points in four functionals and with spin–orbit coupling, and its ions at that structure, its Hartree–Fock orbitals and its dipole in small fields, in PySCF (12 atoms): 832 s on 8 vCPUs (AMD EPYC).", "ωB97X-D3(BJ) single points of a neutral and its cation, with the neutral's Hartree–Fock orbitals and G0W0 levels, in PySCF (12 atoms): 216 s on 8 vCPUs (AMD EPYC)."]}